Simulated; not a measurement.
{"formula": "K3ScCr2Se6", "space_group": "C2/m", "property": "orbital make-up of the electronic states", "method": {"name": "r²SCAN, with Löwdin's projections of the states", "program": "our DFT code", "known_error": "In our tests on 61 crystals, our DFT code and VASP agreed within 0.05 eV on a centre and 1 point on a share nine times in ten, but another choice of orbitals often changes a share by 10 to 60% of itself, and typically moves a centre by 0.1 eV, or by 0.3 for an early metal's d and 0.7 for a metal's p."}, "notes": ["Our DFT code projects the states on free atoms' orbitals, made orthogonal by Löwdin's method, and our own script averages over energy, so counts and shares are approximate.", "A shell's centre is the mean energy of the middle 80% of its filled states, over all its element's atoms, and its marks are the means around their 10% and 90% points. Its count includes its share of the bonds, so a formally empty shell has one too.", "Energies are from the valence-band top, and states are counted down to −17 eV. A shell may have gaps between its marks, so its centre is a mean and needn't be a level. Weight in a distant band can pull a mark far out, and the centre too.", "The shares of the highest filled and the lowest empty state are means over any states that are degenerate with them. Those within 0.3 eV can differ, since a flatter band nearby can outweigh that state.", "The rest of the states lies in shells that aren't named, such as most elements' outer s, or in no orbital, as between the atoms. Most metals' empty p shells aren't projected on, so their neighbours' counts and shares take in part of that weight.", "The d shell of Sc is wide enough to take in part of the neighbours' states, so its weight in the filled states can be too high.", "These states are calculated without spin–orbit coupling, which would split Se 4p.", "The remaining notes are on the crystal's structure and ground state.", "r²SCAN can choose the wrong magnetic order, or give one to a crystal that really has none."], "caution": "The crystal's structure or ground state is in some doubt; see the notes after the results.", "structure": {"cell": {"a": 6.719, "b": 11.641, "c": 7.814, "beta": 106.72}, "sites": [["K", "2a", 0, 0, 0], ["K", "4g", 0, 0.3372, 0], ["Sc", "2d", 0, 0.5, 0.5], ["Cr", "4h", 0, 0.1669, 0.5], ["Se", "4i", 0.2153, 0, 0.6859], ["Se", "8j", 0.236, 0.3265, 0.6871]], "relaxed_in": "r²SCAN", "starting_structure": "a calculated one from the Alexandria database"}, "values": {"filled_shells": {"K 3p": {"electrons_per_atom": 6.0, "centre_eV": -14.05, "lower_mark_eV": -14.3, "upper_mark_eV": -13.8}, "Sc 3d": {"electrons_per_atom": 1.6, "centre_eV": null, "lower_mark_eV": null, "upper_mark_eV": -1.1}, "Cr 3d": {"electrons_per_atom": 4.7, "centre_eV": -1.96, "lower_mark_eV": -3.9, "upper_mark_eV": -0.9}, "Se 4p": {"electrons_per_atom": 4.9, "centre_eV": -2.26, "lower_mark_eV": -3.8, "upper_mark_eV": -0.8}}, "shares_within_0.3_eV_of_the_valence_band_top_percent": {"Se 4p": 85, "Cr 3d": 11, "Sc 3d": 1, "the rest": 2}, "shares_within_0.3_eV_of_the_conduction_band_bottom_percent": {"Cr 3d": 51, "Se 4p": 31, "Sc 3d": 7, "the rest": 11}, "shares_of_the_highest_filled_state_percent": {"Se 4p": 97, "Cr 3d": 1, "the rest": 1}, "shares_of_the_lowest_empty_state_percent": {"Cr 3d": 55, "Se 4p": 22, "Sc 3d": 7, "the rest": 16}, "other_spins_edge_below_the_valence_band_top_eV": 0.1, "other_spins_edge_above_the_conduction_band_bottom_eV": 0.51, "top_and_bottom_have_opposite_spins": false}, "ground_state": {"method": "r²SCAN", "program": "our DFT code", "energy_above_hull_meV_per_atom": 19, "magnetic_order": "ferromagnetic", "kind_of_order_is_decided_in_this_method": false}, "notes_on_the_results": {"notes": ["Part of Sc 3d lies far down, among the s bands, which pull its lower mark down to −8.5 eV, and can pull its centre too, which comes out at −2.43 eV, so neither is given as a value.", "The highest energy at which K 3p holds most of the states is −13.87 eV, and the next band begins 0.45 eV above that.", "The remaining notes are on the crystal's structure and ground state.", "The magnetic order is undecided, since the lowest states are too close to rank with confidence.", "The gap depends on the order: in r²SCAN and on the same k-points, another state, with opposed spins and no net moment, has a gap that is 0.07 eV wider.", "Without a U, the gap in r²SCAN of a compound with moments on an open d shell can be several times too narrow."]}, "run_times": {"this_property": ["Our DFT code, r²SCAN single point with density of states (12 atoms, 100 k-points, 800-point k-mesh for the density of states, spin-polarised): 1.9 min on 16 vCPUs (Intel Xeon)."]}}